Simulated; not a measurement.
{"formula": "Mg2CrPt9", "space_group": "P4/mmm", "property": "electric field gradients and quadrupole couplings", "method": {"name": "r²SCAN", "program": "dft", "known_error": "These runs use the DFT code's usual PAW data, as the ground state did."}, "notes": ["The gradients are for atoms at rest. Vzz is the tensor's principal value of largest size. A coupling is the size of eQVzz/h, for the isotope's tabulated quadrupole moment Q (Stone, IAEA, INDC(NDS)-0833, 2021). A site's number counts its element's sites in the structure's order.", "Spin–orbit coupling is left out, which can move the gradients at and beside Pt. In our tests it moved some heavy elements' by next to nothing, and Bi's in Bi₂Se₃ by over half.", "The remaining notes are on the crystal's structure and ground state.", "r²SCAN can give a metal moments that are too large, or that the real one lacks, and can choose the wrong order."], "caution": "Some of these results are doubtful; see the notes after them.", "structure": {"cell": {"a": 3.925, "c": 11.714}, "sites": [["Mg", "2g", 0, 0, 0.3341], ["Cr", "1a", 0, 0, 0], ["Pt", "1c", 0.5, 0.5, 0], ["Pt", "2e", 0, 0.5, 0.5], ["Pt", "2h", 0.5, 0.5, 0.3321], ["Pt", "4i", 0, 0.5, 0.1631]], "relaxed_in": "r²SCAN", "starting_structure": "a calculated one from the Alexandria database"}, "values": {"sites": {"Mg": {"Vzz_1e21_V_per_m2": -0.03}, "Cr": {"Vzz_1e21_V_per_m2": 1.39, "asymmetry": 0.75, "isotope": "53Cr", "quadrupole_coupling_size_MHz": 5.05, "highest_NQR_line_MHz": 2.75}, "Pt1": {"Vzz_1e21_V_per_m2": 2.61, "asymmetry": 0.94, "Vzz_axis": "at right angles to c"}, "Pt2": {"Vzz_1e21_V_per_m2": -7.75, "asymmetry": 0.16, "Vzz_axis": "at right angles to c"}, "Pt3": {"Vzz_1e21_V_per_m2": -6.69, "asymmetry": 0.1, "Vzz_axis": "along c"}, "Pt4": {"Vzz_1e21_V_per_m2": -5.99, "asymmetry": 0.19, "Vzz_axis": "at right angles to c"}}}, "ground_state": {"method": "r²SCAN", "program": "dft", "energy_above_hull_meV_per_atom": 0, "magnetic_order": "antiferromagnetic"}, "notes_on_the_results": {"notes": ["At Pt1, a coarser mesh of k-points changes the gradient by 7%.", "By Löwdin's projections in the DFT code, Pt2's d orbitals hold 9.10 electrons, and dxy + dx²−y² − (dxz + dyz)/2 − dz² is +0.15, with z along the axis of Vzz; Pt3's d orbitals hold 9.09 electrons, and dxy + dx²−y² − (dxz + dyz)/2 − dz² is +0.15, with z along the axis of Vzz; Pt4's d orbitals hold 9.01 electrons, and dxy + dx²−y² − (dxz + dyz)/2 − dz² is +0.09, with z along the axis of Vzz. These counts move charge from anions to cations, so they compare only between sites with like neighbours, and to about 0.03 electron. A positive imbalance makes Vzz more positive, but uneven p orbitals, which aren't counted, often outweigh it.", "The gradient at Pt1, Pt2, Pt3 and Pt4 is what is left of large parts that cancel.", "At Mg and Cr, a coarser mesh of k-points may change the gradient by up to a quarter, or by 0.04 × 10²¹ V/m² where it is small.", "We haven't compared a gradient at Pt1, Pt2, Pt3 and Pt4 with measurement, so the known error doesn't cover it.", "At Mg the asymmetry comes out as 0.10, and 25Mg's coupling and highest NQR line as 0.142 and 0.043 MHz. Only Vzz is given as a value, and it shows only that the gradient is near zero, since in a metal so small a one may be mostly the k-mesh's noise.", "The gradients are those of the magnetic state, whose order, uneven filling of the orbitals or slight distortion can give a site a gradient or an asymmetry that the structure's symmetry forbids. Where it makes a site's atoms differ, the largest is given. Vzz runs from −5.99 to −4.86 at Pt4. An NQR line leaves out the hyperfine field of that order, which would split it.", "Where the asymmetry is near 1, Vzz's sign and axis say little.", "The remaining notes are on the crystal's structure and ground state.", "A non-collinear magnetic order, of which none was calculated, is likely to be lower."]}, "run_times": {"this_property": ["r²SCAN single point with electric field gradients (24 atoms, 528 k-points, spin-polarised): 4.9 min on 16 vCPUs (Intel Xeon).", "r²SCAN single point with electric field gradients on a coarser k-mesh as a check (24 atoms, 320 k-points, spin-polarised): 1.8 min on 16 vCPUs (Intel Xeon).", "r²SCAN single point (24 atoms, 400 k-points, spin-polarised): 62 s on 16 vCPUs (AMD EPYC).", "Together these used 2.0 vCPU-hours."]}}